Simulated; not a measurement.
{"formula": "Tl5BiS4", "space_group": "C2/m", "property": "refractive index and optical absorption", "method": {"name": "r²SCAN with spin–orbit coupling, by independent particles, with the shift that would give HSE06's gap without the coupling, and without excitons, local fields or phonons", "program": "dft", "known_error": "In our tests it missed 15 measured gaps of compounds of Tl, Pb or Bi by 0.4 eV on average, mostly too low, and eight refractive indices were 4% too high."}, "notes": ["Each transition is smeared by 0.1 eV, which limits how well an onset is placed.", "The remaining notes are on the crystal's structure and ground state.", "Without spin–orbit coupling, the gap in r²SCAN+rVV10 of a compound of Pb, Bi or Po can be far wider than the real one, as it is in PbTe and Bi₂Te₃.", "With spin–orbit coupling a gap in r²SCAN+rVV10 is usually too narrow, so it needn't be nearer the real one than the gap without."], "values": {"refractive_index_at_long_wavelengths": 3.63, "electronic_permittivity": 13.2, "refractive_index_at_589_nm": 4.47, "refractive_index_at_589_nm_by_polarisation": {"nearly perpendicular to the bc plane": 4.24, "along b": 4.57, "at 7° from c": 4.62}, "birefringence_at_long_wavelengths": 0.03, "birefringence_at_589_nm": 0.377, "abbe_number": null, "onset_of_direct_absorption_at_1_per_μm_eV": 0.97, "onset_above_band_gap_eV": 0.29, "onset_of_direct_absorption_at_10_per_μm_eV": 1.71, "direct_absorption_at_589_nm_per_μm": 25, "efficiency_of_an_ideal_solar_cell_0.5_μm_thick_by_direct_absorption_percent": 18.5}, "structure": {"cell": {"a": 17.992, "b": 4.122, "c": 8.269, "beta": 111.9}, "sites": [["Tl", "2a", 0, 0, 0], ["Tl", "4i", 0.3014, 0, 0.1897], ["Tl", "4i", 0.3459, 0, 0.7121], ["Bi", "2c", 0, 0, 0.5], ["S", "4i", 0.1619, 0, 0.5354], ["S", "4i", 0.4664, 0, 0.2477]], "relaxed_in": "r²SCAN+rVV10", "starting_structure": "a calculated one from the Alexandria database"}, "ground_state": {"method": "r²SCAN+rVV10", "program": "dft", "energy_above_hull_meV_per_atom": 22, "magnetic_order": "none"}, "notes_on_the_results": {"notes": ["Every transition is moved up by 0.22 eV, which without the coupling would make the least direct gap 1.05 eV, as in HSE06. The coupling narrows r²SCAN's least direct gap by 0.26 eV, to 0.57 eV, which the shift makes 0.79 eV. It narrows r²SCAN's band gap by 0.16 eV, and the same change turns the 0.84 eV in HSE06 into 0.68 eV.", "The polarisations' onsets lie close together: their spread, from where one reaches 1 per μm to where all do, is 0.05 eV.", "Up to 8 eV, the mean ε₂, smoothed by 0.1 eV, has a peak of 17 at 3.0 eV.", "Light of 589 nm lies above the direct gap, so the index there is the real part of a complex one, which we haven't tested and which can change fast with the wavelength. The mean index doesn't rise from 656 nm to 486, where it is 4.52 and 4.14, so it has no Abbe number.", "Sunlight (AM1.5G) offers 61.1 mA/cm² above the band gap of 0.68 eV, of which a film 500 nm thick on a mirror, with no reflection at its front, absorbs 50.2 by direct transitions. With only the radiative loss of a perfect absorber with that gap, a film's efficiency would be 18.5%.", "Without the coupling, by the same functional and shift, absorption would reach 1 per μm at 1.47 eV, which is 0.63 eV above its band gap of 0.84 eV; the spread between polarisations would be 0.40 eV; at 589 nm the absorption would be 13 per μm and the index 4.32; a film's efficiency would be 18.5%."]}, "run_times": {"this_property": ["r²SCAN single point, 2 runs (10 atoms): 4 s (36 k-points) and 21 s (135 k-points) on 4 vCPUs (AMD EPYC).", "r²SCAN single point with band energies, 2 runs (10 atoms, 80 k-points): 5 s (bands at 65 k-points) and 12 s (bands at 158 k-points) on 16 vCPUs.", "r²SCAN single point with band energies (10 atoms, 80 k-points, bands at 15 k-points): 9 s on 4 vCPUs (AMD EPYC).", "HSE06 single point with band energies (10 atoms, 80 k-points, bands at 7 k-points): 17 s on 16 vCPUs (AMD EPYC).", "r²SCAN+SOC single point with band energies (10 atoms, 60 k-points, with a search for the band edges over many further k-points): 11 s on 16 vCPUs (Intel Xeon).", "r²SCAN+SOC ground state and band symmetries (10 atoms, 144 k-points): 47 s on 16 vCPUs (AMD EPYC).", "r²SCAN+SOC single point with independent-particle optics (10 atoms, 200 k-points, 1,600-point k-mesh for the optics, 206 bands): 7.9 min on 16 vCPUs (Intel Xeon).", "r²SCAN single point with independent-particle optics (10 atoms, 200 k-points, 1,600-point k-mesh for the optics, 103 bands): 37 s on 16 vCPUs (AMD EPYC).", "r²SCAN single point with independent-particle optics (10 atoms, 135 k-points, 103 bands, k·p interpolation between the k-points): 45 s on 4 vCPUs (Intel Xeon).", "Together these used 2.8 vCPU-hours."]}}